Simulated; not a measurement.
{"formula": "TaNbGe2As2", "space_group": "P4mm", "property": "electric field gradients and quadrupole couplings", "method": {"name": "r²SCAN", "program": "dft", "known_error": "In our tests on 74 crystals, 83 quadrupole couplings of various elements lay typically 10% from the measured ones, and within 25% four times in five, though small ones can be far off."}, "notes": ["The gradients are for atoms at rest. Vzz is the tensor's principal value of largest size. A coupling is the size of eQVzz/h, for the isotope's tabulated quadrupole moment Q (Stone, IAEA, INDC(NDS)-0833, 2021). A site's number counts its element's sites in the structure's order.", "Spin–orbit coupling is left out, which can move the gradients at and beside Ta. In our tests it moved some heavy elements' by next to nothing, and Bi's in Bi₂Se₃ by over half."], "caution": "Some of these results are doubtful; see the notes after them.", "structure": {"cell": {"a": 3.587, "c": 7.914}, "sites": [["Ta", "1a", 0, 0, 0], ["Nb", "1b", 0.5, 0.5, 0.4762], ["Ge", "2c", 0.5, 0, 0.7387], ["As", "1a", 0, 0, 0.347], ["As", "1b", 0.5, 0.5, 0.1277]], "relaxed_in": "r²SCAN", "starting_structure": "a calculated one from the Open Quantum Materials Database"}, "values": {"sites": {"Ta": {"Vzz_1e21_V_per_m2": -18.2, "asymmetry": 0.0, "isotope": "181Ta", "quadrupole_coupling_size_MHz": 1394, "highest_NQR_line_MHz": 299}, "Nb": {"Vzz_1e21_V_per_m2": -6.78, "asymmetry": 0.0, "isotope": "93Nb", "quadrupole_coupling_size_MHz": 52.5, "highest_NQR_line_MHz": 8.75}, "Ge": {"Vzz_1e21_V_per_m2": -12.4, "asymmetry": 0.08, "isotope": "73Ge", "quadrupole_coupling_size_MHz": 59.0, "highest_NQR_line_MHz": 9.82}, "As1": {"Vzz_1e21_V_per_m2": -2.86, "asymmetry": 0.0, "Vzz_axis": "along c (towards a neighbouring Ta)", "isotope": "75As", "quadrupole_coupling_size_MHz": 21.5, "highest_NQR_line_MHz": 10.7}, "As2": {"Vzz_1e21_V_per_m2": -1.62, "asymmetry": 0.0, "Vzz_axis": "along c (towards a neighbouring Nb)", "isotope": "75As", "quadrupole_coupling_size_MHz": 12.2, "highest_NQR_line_MHz": 6.09}}}, "ground_state": {"method": "r²SCAN", "program": "dft", "energy_above_hull_meV_per_atom": 28, "magnetic_order": "none"}, "notes_on_the_results": {"notes": ["By Löwdin's projections, As1's p orbital along the axis of Vzz holds 1.20 electrons, and the two across it 1.16 each on average; As2's p orbital along the axis of Vzz holds 1.20 electrons, and the two across it 1.18 each on average. These counts move charge from anions to cations, so they compare only between sites with like neighbours, and to about 0.03 electron. In our tests an imbalance of under 0.2 electron followed the gradient poorly.", "At Ta, Nb and Ge, a coarser mesh of k-points may change the gradient by up to a quarter, or by 0.04 × 10²¹ V/m² where it is small."]}, "run_times": {"this_property": ["r²SCAN single point with electric field gradients (6 atoms, 3,888 k-points): 22 s on 16 vCPUs (AMD EPYC).", "r²SCAN single point with electric field gradients (6 atoms, 1,800 k-points): 34 s on 4 vCPUs (AMD EPYC).", "r²SCAN single point (6 atoms, 968 k-points): 21 s on 4 vCPUs (AMD EPYC).", "Together these used 9.5 vCPU-minutes."]}}